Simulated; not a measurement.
{"material": "Zr₂Si on CdTe(001)", "family": "metallic compounds on III–V and II–VI semiconductors", "design": {"semiconductor": "CdTe", "face": "(001)", "contact": "Zr2Si"}, "name": "Zr₂Si on CdTe(001)", "semiconductor": "CdTe", "semiconductor_face": "(001)", "contact": "Zr2Si", "contact_structure": "relaxed from COD 2310931", "contact_space_group": "I4/mcm", "spin": "none, so any magnetic order is left out", "terminating_element": null, "segregated_element": null, "method": "Periodic cells of alternating semiconductor and contact, each with two interfaces and its own orientation of the contact, which takes the strain. The learned potential PET-MAD chose each cell's endings and arrangement. Our DFT code then relaxed all but the semiconductor's middle in r²SCAN (PAW, 480 eV). A barrier joins r²SCAN's Fermi level to the bulk's HSE06 band edges through the electrostatic potential in that middle, with spin–orbit coupling in the valence edge. It and the interface energy are means of the cell's two interfaces. The interface energy is against the bulk semiconductor and the strained contact, whose strain energy is the learned potential's, at the chemical potentials given, which are in the middle of any range that is left free, and against the pure element for any added atoms. That with no reservoir has each cell at the potentials that favour it least, of those that the two crystals allow. A relaxation has settled once its forces are under 0.12 eV/Å and the next step promises under 0.03 eV, or once they are under 0.35 eV/Å and two steps have gained under 0.03 eV.", "check_against_measurements": {"summary": "This method failed its comparison with measurements on such contacts. Against 47 published barriers of cleanly laid contacts on III–V crystals, nearly all pure metals and two on an antimony-covered face, it was 0.30 eV off (root mean square), and 0.19 eV too low on average. The difference between two contacts on one crystal was 0.22 eV off, which is worse than the 0.17 eV of predicting none, though the difference between two semiconductors under one metal did beat that. These compounds, the ordered alloys and interface energies are unchecked. So these values are this method's, and aren't known to be a real contact's.", "properties": {}}, "notes": ["with one cell, the barrier is that of the arrangement found, and another search could give a different one", "every interface is clean and at 0 K; the search lets the outer 3 to 4 Å of each crystal mix, which for a reactive metal can take up most or all of the contact, as that may be only 11 Å thick", "the search is short and can miss the lowest arrangement, and the barriers have no image lowering or band bending", "the k-mesh is shifted to leave out the zone's centre, so states at a band's very edge aren't sampled; a negative barrier means that the Fermi level lies in the band, and its size is rough", "VASP supplied the band edges' small steps from the k-mesh to the true extrema, and the spin–orbit shift", "the comparison with measurements above has no II–VI crystal; in a separate one, electron barriers on ZnS, ZnTe and CdTe were nearly 0.4 eV too low"], "caution": "Some of these results are doubtful; see the notes after them.", "electron_barrier_eV": 0.73, "hole_barrier_eV": 0.51, "hse06_band_gap_eV": 1.24, "interface_energy_J_per_m2": 0.35, "interface_energy_with_no_reservoir_J_per_m2": 1.13, "values_are": "means over the cells", "cells_without_a_result": 0, "barrier_standard_error_eV": 0.14, "barrier_standard_error_is": "from the 0.14 eV by which such a contact's cells usually scatter", "chemical_potentials_against_the_elements_eV": {"Cd": -0.57, "Te": -0.57, "Zr": -0.63, "Si": -1.25}, "cells": [{"contact_face": "(001)", "contact_strains_percent": [-1.1, -1.1], "area_angstrom2": 43.0, "formula": "Cd13Si8Te17Zr19", "electron_barrier_eV": 0.73, "hole_barrier_eV": 0.51, "interface_energy_J_per_m2": 0.35, "rough_electron_barriers_at_the_semiconductors_upper_and_lower_faces_from_the_field_in_its_middle_eV": [0.83, 0.64], "k_mesh": [4, 4, 1], "largest_force_eV_per_angstrom": 0.052, "relaxation_settled": true, "thickest_mixed_layer_angstrom": 0.4, "contact_atoms": 27, "contact_atoms_over_3.6_angstrom_from_the_semiconductors": 13, "structure_from_the_learned_potential": {"lattice_angstrom": [[4.639, 4.639, 0.0], [-4.639, 4.639, 0.0], [-2.367, -1.96, 36.698]], "species": ["Zr", "Zr", "Zr", "Zr", "Si", "Si", "Te", "Zr", "Zr", "Zr", "Te", "Te", "Cd", "Cd", "Te", "Te", "Cd", "Cd", "Te", "Te", "Cd", "Cd", "Te", "Te", "Cd", "Cd", "Te", "Te", "Cd", "Cd", "Te", "Te", "Cd", "Cd", "Te", "Te", "Cd", "Te", "Te", "Zr", "Zr", "Zr", "Zr", "Si", "Si", "Zr", "Zr", "Zr", "Zr", "Si", "Si", "Zr", "Zr", "Zr", "Zr", "Si", "Si"], "cartesian_positions_angstrom": [[0.005, 3.318, -16.055], [-1.472, 6.612, -16.04], [1.484, 6.612, -16.04], [0.004, 0.388, -15.902], [2.176, 4.311, -14.787], [-2.168, 4.314, -14.788], [0.007, 7.632, -13.593], [0.004, 4.856, -13.252], [-1.663, 2.011, -13.241], [1.675, 2.014, -13.237], [2.08, 4.37, -11.258], [-2.066, 4.361, -11.255], [0.009, 1.339, -10.786], [0.007, 4.736, -9.156], [0.008, 2.172, -8.095], [0.004, 7.32, -8.298], [-2.454, 2.308, -6.567], [2.469, 2.308, -6.563], [-2.32, 4.639, -4.92], [2.32, 4.639, -4.92], [4.639, 4.639, -3.28], [0.0, 4.639, -3.28], [0.0, 2.32, -1.64], [0.0, 6.959, -1.64], [2.32, 6.959, 0.0], [2.32, 2.32, 0.0], [-2.32, 4.639, 1.64], [2.32, 4.639, 1.64], [4.639, 4.639, 3.28], [0.0, 4.639, 3.28], [0.0, 2.32, 4.92], [0.0, 6.959, 4.92], [2.321, 6.954, 6.575], [2.322, 2.317, 6.573], [-2.647, 4.637, 8.224], [2.623, 4.636, 8.232], [-0.014, 4.623, 8.693], [-0.03, 6.925, 10.968], [-0.029, 2.34, 10.966], [3.764, 4.632, 12.693], [-2.359, 3.142, 12.701], [-2.36, 6.127, 12.705], [0.795, 4.631, 12.728], [-0.042, 2.311, 14.096], [-0.044, 6.958, 14.095], [-0.909, 4.634, 15.302], [-3.814, 4.633, 15.303], [2.28, 6.09, 15.304], [2.279, 3.179, 15.314], [-0.04, 2.309, 16.657], [-0.041, 6.95, 16.657], [3.741, 4.627, 18.021], [0.814, 4.626, 18.022], [-2.36, 6.115, 18.046], [-2.361, 3.174, 18.013], [-0.023, 6.96, 19.369], [-0.06, 2.32, 19.371]]}, "structure_relaxed_in_r2scan": {"lattice_angstrom": [[4.639, 4.639, 0.0], [-4.639, 4.639, 0.0], [-2.366, -1.905, 36.65]], "species": ["Zr", "Zr", "Zr", "Zr", "Si", "Si", "Te", "Zr", "Zr", "Zr", "Te", "Te", "Cd", "Cd", "Te", "Te", "Cd", "Cd", "Te", "Te", "Cd", "Cd", "Te", "Te", "Cd", "Cd", "Te", "Te", "Cd", "Cd", "Te", "Te", "Cd", "Cd", "Te", "Te", "Cd", "Te", "Te", "Zr", "Zr", "Zr", "Zr", "Si", "Si", "Zr", "Zr", "Zr", "Zr", "Si", "Si", "Zr", "Zr", "Zr", "Zr", "Si", "Si"], "cartesian_positions_angstrom": [[0.004, 3.31, -16.022], [-1.488, 6.556, -15.994], [1.498, 6.556, -15.994], [0.005, 0.401, -15.926], [2.197, 4.271, -14.784], [-2.188, 4.271, -14.783], [0.005, 7.706, -13.642], [0.003, 4.915, -13.289], [-1.567, 1.969, -13.251], [1.576, 1.968, -13.252], [2.069, 4.342, -11.297], [-2.06, 4.342, -11.294], [0.004, 1.346, -10.74], [0.004, 4.767, -9.195], [0.004, 2.222, -8.072], [0.003, 7.337, -8.307], [-2.475, 2.31, -6.559], [2.482, 2.31, -6.559], [-2.32, 4.639, -4.92], [2.32, 4.639, -4.92], [4.639, 4.639, -3.28], [0.0, 4.639, -3.28], [0.0, 2.32, -1.64], [0.0, 6.959, -1.64], [2.32, 6.959, 0.0], [2.32, 2.32, 0.0], [-2.32, 4.639, 1.64], [2.32, 4.639, 1.64], [4.639, 4.639, 3.28], [0.0, 4.639, 3.28], [0.0, 2.32, 4.92], [0.0, 6.959, 4.92], [2.32, 6.955, 6.576], [2.319, 2.314, 6.577], [-2.634, 4.634, 8.236], [2.634, 4.634, 8.24], [-0.0, 4.64, 8.655], [-0.028, 6.924, 10.972], [-0.025, 2.333, 10.977], [3.762, 4.625, 12.687], [-2.357, 3.151, 12.712], [-2.355, 6.107, 12.699], [0.805, 4.627, 12.72], [-0.04, 2.307, 14.097], [-0.042, 6.95, 14.098], [-0.906, 4.631, 15.303], [-3.816, 4.631, 15.3], [2.279, 6.084, 15.294], [2.279, 3.176, 15.311], [-0.044, 2.308, 16.652], [-0.038, 6.95, 16.652], [3.728, 4.626, 18.015], [0.828, 4.626, 18.015], [-2.36, 6.08, 18.018], [-2.361, 3.185, 18.002], [-0.02, 6.96, 19.338], [-0.063, 2.321, 19.338]]}}], "notes_on_the_results": {"notes": ["in cell 1 the two interfaces together are rich in the semiconductor's anions, as the search could choose among a face's endings and add atoms; a real contact with fewer to draw on could have another barrier", "the search could add or remove atoms at the chemical potentials given, as if from a reservoir, and the interface energy includes what that gained; had the two crystals been their only source, with pure elements left over, the same cells would give 1.13 J/m², or less if those elements reacted in turn", "the calculated gap is 0.2 to 0.4 eV narrower than the measured one"]}, "run_times": ["structure search with the learned potential PET-MAD (57 atoms): 360 s on 16 vCPUs (AMD EPYC).", "r²SCAN relaxation in our DFT code (57 atoms): 61 s on 16 vCPUs (AMD EPYC).", "r²SCAN single point in our DFT code (57 atoms): 95 s on 16 vCPUs (AMD EPYC)."]}